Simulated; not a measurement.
{"formula": "Fe3GaB", "space_group": "C2/m", "property": "relaxed structure and formation energy", "method": {"name": "r²SCAN", "program": "dft", "known_error": "On magnetic metals in our tests, it missed measured formation enthalpies by 0.08 eV per atom and volumes by 2% on average. Its competing phases and elements may have used one too. Put on one zero, their energies agreed within 0.13 meV per atom in nine of ten, but about one magnetic run in fifty ended in another state."}, "notes": ["A learned potential took the relaxation's first steps, and DFT finished it. No distortion of lower symmetry was looked for, except any that an order of spins or orbitals brings, so the crystal may be unstable against one.", "The hull is built from a list of measured and predicted phases of these elements, in the same method. Most of those were relaxed by a learned potential and then loosely by DFT, which in a few left the potential's cell as it was.", "In our tests the cohesive energies of 22 transition metals missed by 0.4 eV per atom on average, and a compound carries its elements' errors in proportion.", "The states at the Fermi level are averaged over about 0.1 eV.", "A label such as Fe1 counts that element's sites, in the structure's order.", "Our list of phases has no other structure of this formula, so none was compared.", "r²SCAN puts the magnetic metals Cr, Fe and Co too low in energy beside many of their compounds, so one that has been made can seem unstable, most of all where that element is among its competing phases. In our tests, the formation energies of CoSb, Co₂P, Zr₂Co, HfCo₂, FeGe, FeSi and Cr₃Si lay about 0.1 to 0.2 eV per atom above measured ones, but those of Pt's alloys with Cr or Fe (CrPt₃, FePt, FePt₃ and Fe₃Pt) lay about as far below.", "r²SCAN can give a metal moments that are too large, or that the real one lacks, and can choose the wrong order."], "values": {"formation_energy_eV_per_atom": -0.108, "energy_above_hull_meV_per_atom": 84, "cohesive_energy_eV_per_atom": 4.71, "band_gap_eV": 0.0, "states_at_fermi_level_per_eV_per_atom": 0.37, "unenhanced_sommerfeld_coefficient_mJ_per_K2_per_mol_of_atoms": 0.88, "density_g_per_cm3": 7.47, "volume_Å3_per_atom": 11.03, "magnetic_order": "antiferromagnetic", "kind_of_order_is_decided_in_this_method": true, "net_moment_μB_per_formula_unit": 0.0, "dimensions_of_bonding": 3, "is_polar": false, "nearest_neighbours_Å": {"B–B": 1.87, "Fe–B": 2.1, "Fe–Ga": 2.43}, "neighbours": {"Fe1": "4 B (2 at 2.10 and 2 at 2.12 Å), 9 Fe at 2.43 to 2.90 Å and 1 Ga at 2.43 Å", "Fe2": "3 B (2 at 2.11 and 1 at 2.30 Å), 10 Fe at 2.50 to 2.90 Å and 2 Ga at 2.79 Å", "Fe3": "1 B at 2.30 Å, 7 Fe (2 at 2.43 and 5 at 2.73 to 2.90 Å) and 5 Ga (2 at 2.59 and 3 at 2.67 Å)", "Ga": "8 Fe at 2.43 to 2.79 Å and 4 Ga (2 at 2.70 and 2 at 2.90 Å)", "B": "1 B at 1.87 Å and 8 Fe at 2.10 to 2.30 Å"}, "lowest_mixture_of_other_formulas": [{"formula": "Fe2B", "space_group": "I4/mcm", "share_of_atoms": 0.6, "formation_energy_eV_per_atom": -0.243, "structure_is_from": "the Materials Project"}, {"formula": "Fe3Ga4", "space_group": "C2/m", "share_of_atoms": 0.311, "formation_energy_eV_per_atom": -0.113, "structure_is_from": "the Materials Project"}, {"formula": "Fe3Ga", "space_group": "Pm-3m", "share_of_atoms": 0.089, "formation_energy_eV_per_atom": -0.126, "structure_is_from": "the Materials Project"}], "energy_above_that_mixture_meV_per_atom": 84}, "structure": {"cell": {"a": 9.561, "b": 2.896, "c": 7.969, "beta": 91.63}, "sites": [["Fe", "4i", 0.0527, 0, 0.3626], ["Fe", "4i", 0.2343, 0, 0.6362], ["Fe", "4i", 0.4338, 0, 0.1601], ["Ga", "4i", 0.1591, 0, 0.0891], ["B", "4i", 0.4117, 0, 0.4471]], "relaxed_in": "r²SCAN", "before_relaxation": {"source": "a calculated one from the Alexandria database", "space_group": "C2/m", "cell": {"a": 9.648, "b": 2.815, "c": 8, "beta": 91.55}, "sites": [["Fe", "4i", 0.0533, 0, 0.3653], ["Fe", "4i", 0.23, 0, 0.635], ["Fe", "4i", 0.4303, 0, 0.1535], ["Ga", "4i", 0.1587, 0, 0.0969], ["B", "4i", 0.4129, 0, 0.4454]]}}, "notes_on_the_results": {"notes": ["The formation energy is relative to ferromagnetic bcc Fe, α-Ga and α-rhombohedral B."]}, "run_times": {"relaxation_and_ground_state": ["The learned potential PET-OMat, first guess at the structure, which DFT may not use (10 atoms): 8 s on 4 vCPUs (Intel Xeon).", "r²SCAN single point, 27 runs: from 7 s (10 atoms, 400 k-points, light settings) to 2.6 min (10 atoms, 400 k-points, spin-polarised, light settings) on 4 vCPUs, summing to 19 min.", "r²SCAN single point, 16 runs (spin-polarised, light settings): from 6 s (10 atoms, 400 k-points) to 30 s (20 atoms, 240 k-points) on 16 vCPUs, summing to 3.9 min.", "r²SCAN single point (40 atoms, 100 k-points, spin-polarised, light settings): 4 s on one H100 GPU.", "r²SCAN relaxation, 3 runs (spin-polarised): from 22 s (10 atoms, 400 k-points, 7 steps) to 37 s (20 atoms, 180 k-points, 10 steps) on 16 vCPUs, summing to 96 s.", "r²SCAN single point, with its SCF unconverged, 3 runs (spin-polarised, light settings): from 2.7 min (20 atoms, 216 k-points) to 8.1 min (10 atoms, 400 k-points) on 4 vCPUs, summing to 18 min.", "r²SCAN single point, 3 runs (spin-polarised, light settings): from 80 s (10 atoms, 400 k-points) to 2.4 min (20 atoms, 216 k-points) on 16 vCPUs (AMD EPYC), summing to 5.8 min.", "r²SCAN single point (10 atoms, 400 k-points, spin-polarised, light settings): 57 s on one H100 GPU.", "r²SCAN single point with band energies (20 atoms, 432 k-points, bands at 261 k-points, spin-polarised): 66 s on 16 vCPUs (Intel Xeon).", "Together these used 5.8 vCPU-hours and 61 s of an H100."]}}